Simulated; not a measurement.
{"material": "amorphous SiO₂/largely crystalline HfO₂ with an oxide layer of 75% Ba and 25% Po", "family": "dipole layers between amorphous silica and largely crystalline hafnia", "design": {"dopant": "Ba", "codopant": "Po", "share": 25}, "added_cations_1e14_per_cm2": {"Ba": 5.44, "Po": 1.81}, "method": "Learned potentials made this structure. NEP89 quenched the two films, and PET-MAD relaxed them, and then, with every mass set to 25 u, melted the middle of the stack at 5000 K, held it at 3200 K for 4.5 ps, cooled it to 1400 K in 9 ps and then to 100 K, and relaxed it. r²SCAN in our DFT code at 500 eV (PAW, Γ point, dipole correction) then relaxed it for up to 12 steps, towards 0.12 eV/Å. Atoms tagged 0 stayed where the potentials put them, and those tagged 2 moved as one body. The undoped stacks' and crystalline oxides' values were calculated beforehand in our DFT code, with the same PAW files. A threshold shift is the vacuum step of a blank, which is the same stack with a layer of HfO₂, less this stack's.", "check_against_measurements": {"summary": "This method missed its check against measured shifts twice. At first, against the stack with no layer, only three of La, Al, Y, Mg and Sc had the right sign, where four were asked. The blank was brought in after that, and Ti, Ta, Sr and three lanthanides were tried, the last with Y standing in for them in the melt. Differences between layers were then 0.32 V off (root mean square), where 0.25 was allowed and predicting no change gives 0.44. Against the blank, ten of the 11 shifts were too negative, and two of the three measured as positive weren't reproduced. The most negative shift was about twice the largest reported for it, and for the four new elements with negative measured shifts, differences were no better than predicting none. So the check supports a large change's direction, and not its size. Most measured doses are unknown, and two values are inferred from abstracts. The other elements, and the gap, thickness and energy, are unchecked.", "properties": {"threshold shift": {"bar": "missed, with differences between layers 0.32 V off, where 0.25 was allowed and predicting no change gives 0.44, and two of three measured positive shifts not reproduced", "least_change_taken_as_resolved": "0.75 V"}}}, "limits": "There is no silicon channel, gate metal or fixed charge, and the layer was put at the interface by hand. The potentials have no explicit long-range electrostatics. PET-MAD's energies favour large dipoles more than r²SCAN's do, so it probably exaggerates differences between layers. The slab's free faces can set its gap. The melt's height is fixed by an assumed volume for each oxide, which the added thickness mostly repeats.", "zero_of_the_shifts": "The blank only adds HfO₂ to HfO₂, which should shift nothing, yet its vacuum step lies 0.26 ± 0.05 V from that of the stack with no layer, for an unknown cause. So the zero of these shifts is unsure by about that much, and those from the blank were mostly more negative than the measured ones.", "cells": 128, "threshold_shift_V": {"mean": -1.208, "standard_error": 0.083}, "added_thickness_angstrom": {"mean": 3.17, "standard_error": 0.025}, "slab_gap_r2SCAN_plus_HSE06_opening_eV": {"mean": 4.047, "standard_error": 0.059}, "energy_per_cation_from_crystalline_oxide_eV": {"mean": -1.19, "standard_error": 0.029}, "single_cells_shifts_V": [-0.73, -1.3, -2.41, -0.62, -0.29, -0.29, -0.38, -1.16, -0.57, -0.31, -0.23, -2.26, -1.15, -2.12, -0.92, -4.62, -1.87, 0.84, -0.82, -1.66, -1.23, -2.15, -0.8, -0.82, -3.8, -1.25, -2.28, -1.3, -1.62, -1.62, -0.47, -1.38, -1.29, -0.45, -0.73, 0.34, -1.18, -0.38, -0.16, -0.6, -0.79, 0.21, -2.34, -1.13, -1.37, -0.8, -1.44, -0.08, -0.82, -1.06, 0.15, -1.11, -1.85, -0.25, -1.11, -0.16, -2.6, -1.02, -2.49, -3.45, -0.28, -0.22, -1.07, 0.92, -2.01, -0.44, -2.09, -0.96, -2.92, -1.1, -1.43, -1.07, -0.72, -1.31, -2.12, -2.11, -0.24, -0.46, -2.66, -1.7, -1.79, -0.32, -1.71, -2.49, -2.43, -2.46, -1.4, -0.68, -1.56, -1.73, -1.27, 0.89, -0.34, -0.44, -1.7, -1.21, -0.37, -0.96, -0.39, -3.26, -1.81, -1.57, -2.84, -1.39, -0.84, -1.03, -0.16, -1.97, -1.62, 0.2, -1.31, -0.97, -1.21, -2.19, -2.08, -0.3, -2.97, -1.28, -0.84, -0.48, -1.53, -0.14, -0.96, -1.69, -1.93, -1.47, -0.59, -0.53], "report": "Means over 128 cells, each ± its standard error. Learned potentials melted, quenched and relaxed them, and r²SCAN relaxed their middles further.\nThreshold shift from the blank: −1.21 ± 0.08 V. Single cells scatter by 0.93 V, with quartiles of −1.72, −1.14 and −0.48 V.\nThat is a dipole of −0.44 ± 0.03 D for each added cation, counted positive where the hafnia's side is positive.\nFrom the stack with no layer, the shift would be −0.94 ± 0.09 V. The check against measurements didn't settle which zero is better.\nFormal ionic charges on the same atoms, with no electronic screening, would give −4.01 ± 0.41 V from the blank.\nIn 4 of the cells, HSE06 at fixed atoms moves the shift by −0.01 ± 0.02 V. That isn't included.\nNo measured shift was compared for Ba.\nNo measured shift was compared for Po.\nBa: effective coordination number 5.6, with Ba–O bonds of 2.70 Å. Of its oxygens, 51% also bind Si and 52% Hf. Its depths have a standard deviation of 2.3 Å.\nPo: effective coordination number 3.6, with Po–O bonds of 2.08 Å. Of its oxygens, 36% also bind Si and 48% Hf. Its depths have a standard deviation of 1.8 Å.\nAgainst the stack with no layer, Si–O–Si bridges change by −1.4 ± 0.2 a cell, and oxygens on just one Si by +3.0 ± 0.4. Against the blank, whose HfO₂ itself opens about two bridges, they change by +0.6 ± 0.2 and −1.1 ± 0.4.\nCells with an O–O bond: 1.\nThickness added to the stack with no layer: +3.17 ± 0.02 Å. The melt was held 3.13 Å taller, by an assumed 43.1 Å³ for each added cation with its oxygen, so this thickness mostly repeats an input.\nGap of the whole slab: 4.05 ± 0.06 eV, against 5.09 in the blank. It is r²SCAN's mean of 3.05 eV, plus the 1.00 eV that HSE06 adds in 4 of the cells.\nIn r²SCAN the highest filled state lies 93% on O, with 34% in the two unmelted outer layers. In r²SCAN the lowest empty state lies 50% on O, 36% on Po, 6% on Hf, with 12% in the two unmelted outer layers. A state's shares are as our DFT code divides it among the atoms, and another division would give other shares.\nEnergy to take in a cation from BaO (space group 225, relaxed in r²SCAN in VASP) and PoO₂ (space group 225, relaxed in r²SCAN in VASP): −1.19 ± 0.03 eV. It includes what the fast quench leaves in the glass.\nr²SCAN's root mean square force on the melted atoms was 0.37 eV/Å before it relaxed them. The largest force left in a cell has a median of 0.11 eV/Å, and is at most 2.27.", "run_times": ["melt and quench of 2 cells with the learned potential PET-MAD, 64 runs (162 atoms): 1,970 to 12,846 s each on 4 vCPUs (AMD EPYC, Intel Xeon).", "r²SCAN relaxation in our DFT code, 128 runs (162 atoms): 371 to 2,532 s each on 16 vCPUs (AMD EPYC, Intel Xeon).", "HSE06 single point in our DFT code, 4 runs (162 atoms): 584 to 1,464 s each on 16 vCPUs (AMD EPYC, Intel Xeon)."]}